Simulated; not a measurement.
{"formula": "Y2Ir5B4", "space_group": "Fmmm", "property": "Mössbauer parameters", "of": {"nucleus": "193Ir"}, "method": {"name": "r²SCAN", "program": "dft", "known_error": "These runs use's own PAW data, which differ from the ground state's."}, "notes": ["Spin–orbit coupling is left out, which can move the gradients at and beside Ir. In our tests it moved some heavy elements' by next to nothing, and Bi's in Bi₂Se₃ by over half.", "Where the asymmetry is near 1, the signs and Vzz's axis say little."], "structure": {"cell": {"a": 5.479, "b": 9.722, "c": 11.366}, "sites": [["Y", "8i", 0, 0, 0.3602], ["Ir", "4a", 0, 0, 0], ["Ir", "8e", 0.25, 0.25, 0], ["Ir", "8f", 0.25, 0.25, 0.25], ["B", "16m", 0, 0.1559, 0.1331]], "relaxed_in": "r²SCAN", "starting_structure": "a calculated one, made by putting other elements into a structure from the Materials Project or the Crystallography Open Database and relaxing it with the learned potential PET-OMat"}, "values": {"sites": {"Ir1": {"isomer_shift_mm_per_s": 0.41, "quadrupole_splitting_mm_per_s": -3.0, "Vzz_1e21_V_per_m2": -17.5, "asymmetry": 0.83, "Vzz_axis": "along c"}, "Ir2": {"isomer_shift_mm_per_s": -0.48, "quadrupole_splitting_mm_per_s": -1.64, "Vzz_1e21_V_per_m2": -9.79, "asymmetry": 0.72, "Vzz_axis": "along a"}, "Ir3": {"isomer_shift_mm_per_s": 0.85, "quadrupole_splitting_mm_per_s": 2.23, "Vzz_1e21_V_per_m2": 13.1, "asymmetry": 0.8, "Vzz_axis": "along b"}}, "mean_isomer_shift_mm_per_s": 0.23}, "ground_state": {"method": "r²SCAN", "program": "dft", "energy_above_hull_meV_per_atom": 0, "magnetic_order": "none"}, "notes_on_the_results": {"notes": ["The parameters are for atoms at rest. Velocities are for the γ ray of 73 keV. The splitting has the sign of eQVzz, for the ground level's tabulated quadrupole moment Q of +751 mb (Stone, IAEA, INDC(NDS)-0833, 2021). A site's number counts its element's sites in the structure's order.", "By Löwdin's projections in the DFT code, Ir1's d orbitals hold 7.85 electrons, and dxy + dx²−y² − (dxz + dyz)/2 − dz² is +0.03, with z along the axis of Vzz; Ir2's d orbitals hold 7.87 electrons, and dxy + dx²−y² − (dxz + dyz)/2 − dz² is +0.05, with z along the axis of Vzz; Ir3's d orbitals hold 7.83 electrons, and dxy + dx²−y² − (dxz + dyz)/2 − dz² is −0.31, with z along the axis of Vzz. These counts move charge from anions to cations, so they compare only between sites with like neighbours, and to about 0.03 electron. A positive imbalance makes Vzz more positive, but uneven p orbitals, which aren't counted, often outweigh it.", "The isomer shift is against Ir metal, from the density at the nucleus by a straight line that is fitted to the measured shifts of 7 sites. So few sites make the known error itself unsure, and five of them are complex ions, which we calculated in salts of our own choice."]}, "run_times": {"this_property": ["r²SCAN single point with electric field gradients (11 atoms, 1,372 k-points): 71 s on 4 vCPUs (Intel Xeon).", "r²SCAN single point with electric field gradients on a coarser k-mesh as a check (11 atoms, 9×9×9 k-mesh): 21 s on 4 vCPUs (Intel Xeon).", "r²SCAN single point (11 atoms, 9×9×9 k-mesh): 10 s on 16 vCPUs (AMD EPYC).", "Together these used 8.8 vCPU-minutes."]}}